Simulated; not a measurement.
{"step": "NH3* + Cl* → NH2* + HCl*", "face": "Rh(211)", "about": "Part of a network of reactions for the thermal atomic layer deposition of Rh on itself. The slab was cut from the crystal at rev-vdW-DF2's lattice (a = 3.811 Å), and is 8.4 Å thick, with its lowest 50% of atoms held. It has (111) terraces three atoms wide, between (100) steps. In rev-vdW-DF2's tests of this slab with Cl, CO and an adatom, a finer k-mesh than the energies' moved an energy of adsorption by up to 0.02 eV (1.3%), a wider cell (where the site was the same) by 0.006 eV (0.4%), and more held layers by 0.03 eV (1.7%), where the percentages are of those energies' mean size. The clean slab has no moment in rev-vdW-DF2, but r²SCAN+rVV10 has a magnetic state that is 2 meV an atom lower, which isn't used.", "method": "Plane-wave PAW DFT in our DFT code. rev-vdW-DF2 made the structures and vibrations, from starts that learned potentials proposed, and r²SCAN+rVV10, optB88-vdW and RPBE are single points on those structures. optB88-vdW is close kin to rev-vdW-DF2, so their agreement shows little, and RPBE has no dispersion, so it binds large fragments too weakly. A star marks what is adsorbed. Each fragment is alone in its cell on a clean face, where a film that grows is crowded and rough. Energies are electronic, with no zero-point energy unless they say so. The slab is Rh72, with its lowest 36 atoms held, in a cell of 1.07 nm² by 25 Å, with a dipole correction. Its k-mesh is 2×2 shifted for structures and 3×3 for energies, which are extrapolated from a Gaussian smearing of 0.2 eV. Each energy had a search for lower electronic states. rev-vdW-DF2's also tested for a magnet, and the other methods have spin only where it found one. Wavenumbers are with the slab held still, so by the reduced mass the stretch of a bond to one of its atoms is too low, by up to about half where that atom is much the lighter. Reactants and products are each at their lowest found, and apart, from runs that aren't among those timed here. Atoms count as bonded within 1.22 times the sum of their covalent radii plus 0.1 Å, and hollows of different stacking aren't told apart.", "search": "The learned potential PET-MAD began 36 scans and 80 guesses with the bonds half made, and refined the lowest, which it also tried at 24 other places. Another learned potential climbed from 32 copies of the lowest tops. DFT tried 1 of the lowest paths, and a lower one may exist. Moves between sites and conformers are taken to be faster than the step. One calculator jumped between all these structures, which is the likely cause of any warning on its trajectory's energy.", "known_errors": ["Against 15 barriers of small molecules on Ru, Rh, Ir and NiAl, derived from measurements (three are those of functionals that match molecular beams, one of them RPBE), the mean absolute error was 0.41 eV (46% of the mean size) in rev-vdW-DF2, 0.50 (55%) in r²SCAN+rVV10, 0.35 (39%) in optB88-vdW and 0.16 (18%) in RPBE. On average rev-vdW-DF2 put the 7 from the gas 0.56 eV (77%) too low, the 5 splittings on the surface 0.29 eV (31%) too low and the 3 recombinations 0.28 eV (22%) too high. In rev-vdW-DF2, 29 differences between them of over 0.2 eV (0.87 on average) were 58% off, and 86% had the right sign. So rev-vdW-DF2 missed our pass mark (0.2 eV and 25%, with differences under 50% off and 85% right in sign). RPBE met it. Trends between faces are barely tested. No measured case had a halogen, a precursor or a large ligand, or was on Mo or a silicide.", "A random 162 steps were searched again on PET-MAD alone, about three times as hard and from another seed. In rev-vdW-DF2 its top was over 0.1 eV lower (about 14% of a typical barrier) in 24, and that much higher in 11. Only 10 of the lower ones were converged saddles that lead to the products, and those were at most 0.5 eV lower.", "As a test of the program alone, VASP made r²SCAN+rVV10 single points on the same structures for 1099 steps of smaller fragments without spin. Its barriers differed from our DFT code's by a mean 0.004 eV (0.6% of their mean size), and by at most 0.03."], "outcome": "On the lowest proposed path DFT couldn't converge this step's saddle, so the barrier is only an estimate, which may be too high or too low. The top is no stationary point: DFT relaxed it with its reacting coordinates held where PET-MAD's path was highest, and with springs on any other bond within the adsorbate that was about to part. ", "in_rev-vdW-DF2": {"apart": {"NH3*": "N to 1 Rh", "Cl*": "Cl to 2 Rh", "NH2*": "N to 2 Rh"}, "at_the_top": {"bonds_to_the_slab_Å": {"N1–Rh(s)": [2.1, 2.23], "Cl5–Rh(s)": [2.6]}, "own_bonds_Å": {"N1–H2": 1.03, "N1–H3": 1.03, "H4–Cl5": 1.43}, "bader_charge_e": -0.34, "bader_charges_e": {"N1": -1.06, "H2": 0.37, "H3": 0.38, "H4": 0.37, "Cl5": -0.4}, "work_function_eV": {"clean": 5.15, "with_it": 4.8}, "d_band_centre_of_the_bonded_atoms_when_clean_eV": -1.68, "largest_move_of_a_slab_atom_Å": 0.11, "wavenumbers_cm-1": "477i 59 94 122 159 334 512 551 660 880 960 1262 1440 3236 3402", "structure_Å": "N1 0.00 0.00 1.38; H2 -0.28 -0.17 2.35; H3 0.16 1.01 1.22; H4 1.64 0.02 1.48; Cl5 3.02 0.33 1.69; Rh(s) -1.80 0.09 0.06; Rh(s) 0.28 -1.60 0.04; Rh(s) 4.05 0.93 -0.62"}}, "notes": ["HCl* has no energy, as it relaxed to Cl* + H*."], "run_times": ["a search for a fragment's poses with the learned potential PET-MAD (76 atoms): 84 s on 16 vCPUs (Intel Xeon).", "a search for a step's saddles with the learned potential PET-MAD (77 atoms): 2,953 s on 16 vCPUs (Intel Xeon).", "rev-vdW-DF2 search for a saddle and its ends in our DFT code, with the learned potential PET-MAD choosing the steps, 2 runs (77 atoms): 1,787 to 7,866 s each on 16 vCPUs (Intel Xeon).", "rev-vdW-DF2 relaxation of a slab in our DFT code (72 atoms): 34 s on 16 vCPUs (AMD EPYC).", "rev-vdW-DF2 single point on a slab in our DFT code, with a search for lower electronic states, 3 runs (72 to 77 atoms): 25 to 363 s each on 16 vCPUs (AMD EPYC).", "r²SCAN+rVV10 single point on a slab in our DFT code, with a search for lower electronic states, 2 runs (72 to 77 atoms): 122 to 160 s each on 16 vCPUs (AMD EPYC).", "optB88-vdW single point on a slab in our DFT code, with a search for lower electronic states, 2 runs (72 to 77 atoms): 38 to 53 s each on 16 vCPUs (AMD EPYC).", "RPBE single point on a slab in our DFT code, with a search for lower electronic states, 2 runs (72 to 77 atoms): 29 to 42 s each on 16 vCPUs (AMD EPYC).", "searches for saddles and their ends with a learned potential, and not DFT (77 atoms): 18 s on one shared H100.", "rev-vdW-DF2 force constants of an adsorbate by finite differences in our DFT code (77 atoms): 666 s on 16 vCPUs (Intel Xeon)."]}